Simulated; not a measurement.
{"formula": "HfZr2Co2Pd2As4", "space_group": "Pm", "property": "relaxed structure and formation energy", "method": {"name": "r²SCAN", "program": "dft", "known_error": "On magnetic metals in our tests, it missed measured formation enthalpies by 0.08 eV per atom and volumes by 2% on average. Its competing phases and elements may have used any of our builds. Put on one zero, their energies agreed within 0.13 meV per atom in nine of ten, but about one magnetic run in fifty ended in another state."}, "notes": ["A learned potential took the relaxation's first steps, and DFT finished it. No distortion of lower symmetry was looked for, except any that an order of spins or orbitals brings, so the crystal may be unstable against one.", "The values with spin–orbit coupling rest on a further run, with no atom moved and the spins started along c. All the others leave it out.", "The hull is built from a list of measured and predicted phases of these elements, in the same method. Most of those were relaxed by a learned potential and then loosely by DFT, which in a few left the potential's cell as it was.", "In our tests the cohesive energies of 22 transition metals missed by 0.4 eV per atom on average, and a compound carries its elements' errors in proportion.", "The states at the Fermi level are averaged over about 0.1 eV.", "A label such as Zr1 counts that element's sites, in the structure's order.", "Our list of phases has no other structure of this formula, so none was compared.", "r²SCAN puts the magnetic metals Cr, Fe and Co too low in energy beside many of their compounds, so one that has been made can seem unstable, most of all where that element is among its competing phases. In our tests, the formation energies of CoSb, Co₂P, Zr₂Co, HfCo₂, FeGe, FeSi and Cr₃Si lay about 0.1 to 0.2 eV per atom above measured ones, but those of Pt's alloys with Cr or Fe (CrPt₃, FePt, FePt₃ and Fe₃Pt) lay about as far below.", "r²SCAN can give a metal moments that are too large, or that the real one lacks, and can choose the wrong order."], "caution": "Some of these results are doubtful; see the notes after them.", "structure": {"cell": {"a": 6.555, "b": 3.889, "c": 7.33, "beta": 92.2}, "sites": [["Hf", "1a", 0, 0, 0], ["Zr", "1b", 0.054, 0.5, 0.6159], ["Zr", "1b", 0.5434, 0.5, 0.4716], ["Co", "1a", 0.8947, 0, 0.358], ["Co", "1b", 0.1499, 0.5, 0.2495], ["Pd", "1a", 0.3668, 0, 0.7413], ["Pd", "1b", 0.6724, 0.5, 0.8686], ["As", "1a", 0.2578, 0, 0.3925], ["As", "1a", 0.7703, 0, 0.6622], ["As", "1b", 0.2843, 0.5, 0.954], ["As", "1b", 0.7905, 0.5, 0.1934]], "relaxed_in": "r²SCAN", "before_relaxation": {"source": "a calculated one from the Open Quantum Materials Database", "space_group": "Pm", "cell": {"a": 6.554, "b": 3.901, "c": 7.404, "beta": 91.84}, "sites": [["Hf", "1a", 0, 0, 0], ["Zr", "1b", 0.055, 0.5, 0.6162], ["Zr", "1b", 0.5439, 0.5, 0.4758], ["Co", "1a", 0.8938, 0, 0.3572], ["Co", "1b", 0.1452, 0.5, 0.2508], ["Pd", "1a", 0.3657, 0, 0.7434], ["Pd", "1b", 0.6744, 0.5, 0.8716], ["As", "1a", 0.2637, 0, 0.3845], ["As", "1a", 0.7698, 0, 0.6624], ["As", "1b", 0.2862, 0.5, 0.9566], ["As", "1b", 0.7877, 0.5, 0.1954]]}}, "values": {"formation_energy_eV_per_atom": -0.8, "energy_above_hull_meV_per_atom": 36, "cohesive_energy_eV_per_atom": 5.06, "band_gap_eV": 0.0, "states_at_fermi_level_per_eV_per_atom": 0.32, "unenhanced_sommerfeld_coefficient_mJ_per_K2_per_mol_of_atoms": 0.76, "density_g_per_cm3": 8.82, "volume_Å3_per_atom": 16.97, "magnetic_order": "antiferromagnetic", "kind_of_order_is_decided_in_this_method": false, "net_moment_μB_per_formula_unit": 0.0, "formation_energy_with_spin_orbit_eV_per_atom": -0.799, "band_gap_with_spin_orbit_eV": 0.0, "states_at_fermi_level_with_spin_orbit_per_eV_per_atom": 0.33, "dimensions_of_bonding": 3, "is_polar": true, "nearest_neighbours_Å": {"Co–As": 2.31, "Pd–As": 2.48, "Zr–As": 2.65, "Hf–As": 2.72}, "neighbours": {"Hf": "5 As (2 at 2.72, 2 at 2.80 and 1 at 2.85 Å), 3 Co (1 at 2.74 and 2 at 2.82 Å), 3 Pd (2 at 3.03 and 1 at 3.12 Å) and 2 Zr at 3.45 Å [1 more As at 3.28 Å]", "Zr1": "5 As (2 at 2.72, 1 at 2.85 and 2 at 2.90 Å), 3 Co (1 at 2.78 and 2 at 2.88 Å), 3 Pd (2 at 2.95 and 1 at 3.17 Å), 2 Zr at 3.42 and 3.47 Å and 2 Hf at 3.45 Å [1 more As at 3.49 Å]", "Zr2": "5 As (1 at 2.65, 2 at 2.75 and 2 at 2.79 Å), 3 Co (1 at 3.00 and 2 at 3.15 Å), 3 Pd (1 at 3.00 and 2 at 3.03 Å) and 2 Zr at 3.42 and 3.47 Å", "Co1": "4 As (2 at 2.37, 1 at 2.38 and 1 at 2.40 Å), 2 Co at 2.70 Å, 1 Hf at 2.74 Å and 4 Zr (2 at 2.88 and 2 at 3.15 Å) [CoAs₄ tetrahedron]", "Co2": "4 As (2 at 2.31, 1 at 2.37 and 1 at 2.38 Å), 2 Co at 2.70 Å, 2 Zr at 2.78 and 3.00 Å and 2 Hf at 2.82 Å [CoAs₄ tetrahedron, angles 104 to 115°]", "Pd1": "4 As (2 at 2.56, 1 at 2.63 and 1 at 2.73 Å), 2 Pd at 2.92 Å, 4 Zr (2 at 2.95 and 2 at 3.03 Å) and 1 Hf at 3.12 Å", "Pd2": "4 As (1 at 2.48, 2 at 2.56 and 1 at 2.64 Å), 2 Pd at 2.92 Å, 2 Zr at 3.00 and 3.17 Å and 2 Hf at 3.03 Å [PdAs₄ tetrahedron, angles 92 to 119°]", "As1": "3 Co (2 at 2.31 and 1 at 2.38 Å), 1 Pd at 2.63 Å and 4 Zr (2 at 2.75 and 2 at 2.90 Å)", "As2": "1 Co at 2.40 Å, 3 Pd (2 at 2.56 and 1 at 2.73 Å), 4 Zr (2 at 2.72 and 2 at 2.79 Å) and 1 Hf at 2.85 Å", "As3": "1 Co at 2.37 Å, 3 Pd (2 at 2.56 and 1 at 2.64 Å), 2 Hf at 2.72 Å and 1 Zr at 2.85 Å", "As4": "3 Co (2 at 2.37 and 1 at 2.38 Å), 1 Pd at 2.48 Å, 1 Zr at 2.65 Å and 2 Hf at 2.80 Å"}, "shortest_distances_of_other_pairs_Å": {"Hf–Hf": 3.89}, "lowest_mixture_of_other_formulas": [{"formula": "HfPd3", "space_group": "P6_3/mmc", "share_of_atoms": 0.242, "formation_energy_eV_per_atom": -0.881, "structure_is_from": "the Materials Project"}, {"formula": "CoAs2", "space_group": "P2_1/c", "share_of_atoms": 0.227, "formation_energy_eV_per_atom": -0.277, "structure_is_from": "the Materials Project"}, {"formula": "ZrCoAs", "space_group": "F-43m", "share_of_atoms": 0.227, "formation_energy_eV_per_atom": -0.89, "structure_is_by_analogy": true}, {"formula": "ZrAs", "space_group": "P6_3/mmc", "share_of_atoms": 0.212, "formation_energy_eV_per_atom": -1.332, "structure_is_from": "the Materials Project"}, {"formula": "HfCoAs", "space_group": "F-43m", "share_of_atoms": 0.091, "formation_energy_eV_per_atom": -0.818, "structure_is_from": "Alexandria"}], "energy_above_that_mixture_meV_per_atom": 36}, "notes_on_the_results": {"notes": ["Through its 5 As, Hf shares edges with 2 Hf, 2 Zr, 3 Co and 3 Pd, and corners with 4 Zr, 3 Co and 5 Pd. Through its 5 As, Zr1 shares edges with 2 Hf, 4 Zr, 3 Co and 3 Pd, and corners with 4 Zr (Zr–As–Zr 133 to 142°), 3 Co and 5 Pd. Through its 5 As, Zr2 shares edges with 4 Zr, 3 Co and 3 Pd, and corners with 4 Hf, 4 Zr (Zr–As–Zr 133 to 142°), 5 Co and 3 Pd. Through its 4 As, Co1 shares edges with 1 Hf, 4 Zr and 2 Co, and corners with 3 Hf, 2 Zr, 2 Co (Co–As–Co 110°) and 6 Pd. Through its 4 As, Co2 shares edges with 2 Hf, 2 Zr and 2 Co, and corners with 6 Zr, 2 Co (Co–As–Co 115°) and 6 Pd. Through its 4 As, Pd1 shares edges with 1 Hf, 4 Zr and 2 Pd, and corners with 3 Hf, 2 Zr, 6 Co and 2 Pd (Pd–As–Pd 99°). Through its 4 As, Pd2 shares edges with 2 Hf, 2 Zr and 2 Pd, and corners with 2 Hf, 6 Zr, 6 Co and 2 Pd (Pd–As–Pd 99°).", "The formation energy is relative to hcp Hf, ω-Zr (lower in r²SCAN than its usual form), ferromagnetic fcc Co (lower in r²SCAN than its usual form), fcc Pd (ferromagnetic in r²SCAN, unlike the real metal; the moments lower that metal by about 10 meV per Pd atom) and black As (not its usual form).", "The magnetic order is undecided, since the lowest states are too close to rank with confidence."]}, "run_times": {"relaxation_and_ground_state": ["The learned potential PET-OMat, first guess at the structure, which DFT may not use (11 atoms): 14 s on 4 vCPUs (AMD EPYC).", "r²SCAN single point, 2 runs (11 atoms): 19 s (48 k-points, spin-polarised) and 30 s (240 k-points, light settings) on 4 vCPUs (AMD EPYC).", "r²SCAN single point, 17 runs (spin-polarised): from 17 s (11 atoms, 240 k-points, light settings) to 4.4 min (44 atoms, 60 k-points, light settings) on 16 vCPUs, summing to 19 min.", "r²SCAN relaxation, 2 runs (spin-polarised): 53 s (11 atoms, 210 k-points, 6 steps) and 2.0 min (22 atoms, 108 k-points, 5 steps) on 16 vCPUs (AMD EPYC).", "r²SCAN single point, 4 runs (spin-polarised, light settings): from 2.7 min (22 atoms, 120 k-points) to 24 min (22 atoms, 5×5×5 k-mesh) on 16 vCPUs (AMD EPYC), summing to 37 min.", "r²SCAN single point with band energies (22 atoms, 240 k-points, bands at 192 k-points, spin-polarised): 4.0 min on 16 vCPUs (AMD EPYC).", "r²SCAN single point with density of states (22 atoms, 70 k-points, 560-point k-mesh for the density of states, spin-polarised): 1.9 min on 16 vCPUs (AMD EPYC).", "r²SCAN+SOC single point with density of states (22 atoms, 70 k-points, 560-point k-mesh for the density of states): 4.5 min on 16 vCPUs (AMD EPYC).", "Together these used 18 vCPU-hours."]}}